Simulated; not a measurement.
{"formula": "Bi2MgSe4", "space_group": "Fd-3m", "property": "refractive index and optical absorption", "method": {"name": "r²SCAN+rVV10 by independent particles, moved to HSE06's gap, without excitons, local fields, phonons or spin–orbit coupling", "program": "dft", "known_error": "In our tests on 54 crystals with direct gaps over 1.2 eV, it missed the refractive index measured below the gap by 3% on average, while Abbe numbers were about a quarter too high, and absorption near the edge was often only half the measured."}, "notes": ["If p, d or f levels of Bi form a band edge, spin–orbit coupling mixes them, which can brighten a weak or forbidden transition, though not one that parity forbids.", "The onsets share the error of HSE06's gap. In our tests on 56 compounds of Tl, Pb or Bi, HSE06 without spin–orbit coupling missed the measured gap by 0.5 eV on average, and was usually too wide.", "Coordinates of k are in the reciprocal axes of the conventional cell.", "The remaining notes are on the crystal's structure and ground state.", "Without spin–orbit coupling, the gap in r²SCAN+rVV10 of a compound of Pb, Bi or Po can be far wider than the real one, as it is in PbTe and Bi₂Te₃.", "With spin–orbit coupling a gap in r²SCAN+rVV10 is usually too narrow, so it needn't be nearer the real one than the gap without."], "caution": "Some of these results are doubtful; see the notes after them.", "structure": {"origin_choice": 2, "cell": {"a": 11.796}, "sites": [["Bi", "16c", 0, 0, 0], ["Mg", "8b", 0.375, 0.375, 0.375], ["Se", "32e", 0.2481, 0.2481, 0.2481]], "relaxed_in": "r²SCAN+rVV10", "starting_structure": "a calculated one from the Alexandria database"}, "values": {"refractive_index_at_long_wavelengths": 3.17, "electronic_permittivity": 10.0, "refractive_index_at_589_nm": 3.75, "abbe_number": null, "onset_of_direct_absorption_at_1_per_μm_eV": 2.4, "onset_above_band_gap_eV": 0.63, "onset_of_direct_absorption_at_10_per_μm_eV": 2.65, "direct_absorption_at_589_nm_per_μm": 0, "efficiency_of_an_ideal_solar_cell_0.5_μm_thick_by_direct_absorption_percent": 9.9}, "ground_state": {"method": "r²SCAN+rVV10", "program": "dft", "energy_above_hull_meV_per_atom": 56, "magnetic_order": "none"}, "notes_on_the_results": {"notes": ["Every transition is moved up by 0.29 eV, which makes the least direct gap 2.38 eV, as in HSE06. The band gap in HSE06 is 1.77 eV, and without phonons nothing is absorbed between the two.", "The transition across r²SCAN+rVV10's least direct gap, at a point near k = (0.43, 0.43, 0.43), is weak: its Kane energy 2|p|²/m is 0.88 eV, as a mean over polarisations. The first transition at that point whose mean Kane energy is 1 eV or more lies 0.17 eV higher.", "Up to 9 eV, the mean ε₂, smoothed by 0.1 eV, has peaks of 27 at 3.8 eV and 4.1 at 7.9 eV.", "The index rises by 0.8344 from 656 to 486 nm, for an Abbe number of 3.3, which doesn't count, since the crystal absorbs at or near those wavelengths.", "Sunlight (AM1.5G) offers 20.4 mA/cm² above the band gap of 1.77 eV, of which a film 500 nm thick on a mirror, with no reflection at its front, absorbs 7.4 by direct transitions. With only the radiative loss of a perfect absorber with that gap, a film's efficiency would be 9.9%. With so indirect a gap a real film also absorbs with a phonon's help, as silicon does, and could be far more efficient.", "Spin–orbit coupling, which is left out, narrows the least direct gap by 0.54 eV, and may move the onsets by as much. The absorption at 589 nm could then be much stronger. A solar cell's efficiency could be far from this one."]}, "run_times": {"this_property": ["HSE06 single point with band energies, 2 runs (14 atoms, 3×3×3 k-mesh): 16 s (bands at 1 k-point) and 23 s (bands at 4 k-points) on 16 vCPUs (AMD EPYC).", "r²SCAN+rVV10 single point with independent-particle optics (14 atoms, 4×4×4 k-mesh, 177 bands, k·p interpolation between the k-points): 38 s on 4 vCPUs (Intel Xeon).", "r²SCAN+rVV10 single point with independent-particle optics (14 atoms, 4×4×4 k-mesh, 1 k-point for the optics, 27 empty bands): 27 s on 4 vCPUs (Intel Xeon).", "Together these used 15 vCPU-minutes."]}}